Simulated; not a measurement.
{"formula": "DyGaO3", "space_group": "Pnma", "property": "elastic stiffness", "method": {"name": "r²SCAN, from the stresses under strains of about 1% with the atoms relaxed, at 0 K", "program": "our DFT code", "known_error": "In our tests of r²SCAN on semiconductors and insulators without moments, the bulk modulus was typically 6% from the measured one (167 crystals), and the shear modulus 4%, mostly too high (57)."}, "notes": ["The constants are the independent ones, in Voigt's notation, with x along a and y in the plane of a and b.", "The first three moduli are a polycrystal's, as Hill's means of Reuss's and Voigt's bounds, and they give the sound speeds and the Debye temperature. The hydrostatic bulk modulus is a single crystal's, in the limit of zero pressure. The minimum conductivity is Cahill's estimate of what vibrations alone would carry in the same solid fully disordered, at high temperature, and isn't the crystal's.", "An elastically stable crystal can still have unstable vibrations.", "With 4f held in the core, any softening from those electrons' order or their response to a strain is left out. In our tests on 19 such crystals of trivalent lanthanides, eight of them elements, the bulk modulus was typically 4% from the measured one.", "The remaining notes are on the crystal's structure and ground state.", "Dy is calculated as trivalent, with its 4f electrons held in the core, so their moment and levels are left out. Its PAW file is pslibrary's, regenerated with an added f projector that was set by agreement with VASP.", "The gap in r²SCAN is usually too narrow, but the 4f levels that are left out, above all Pr's and Tb's, can really lie inside a wide gap, and make the real one narrower still."], "structure": {"cell": {"a": 5.532, "b": 7.537, "c": 5.244}, "sites": [["Dy", "4c", 0.0678, 0.25, 0.4814], ["Ga", "4a", 0, 0, 0], ["O", "4c", 0.4657, 0.25, 0.6061], ["O", "8d", 0.1969, 0.5545, 0.6953]], "relaxed_in": "r²SCAN", "starting_structure": "a calculated one from the Materials Project"}, "values": {"bulk_modulus_GPa": 205, "shear_modulus_GPa": 95.4, "young_modulus_GPa": 248, "poisson_ratio": 0.3, "elastically_stable": true, "elastic_constants_GPa": {"C11": 318, "C12": 156, "C13": 148, "C22": 303, "C23": 143, "C33": 327, "C44": 101, "C55": 84.2, "C66": 133}, "density_g_per_cm3": 8.51, "hydrostatic_bulk_modulus_GPa": 204, "bulk_modulus_bounds_GPa": [204, 205], "shear_modulus_bounds_GPa": [93.7, 97.1], "universal_anisotropy_index": 0.18, "bulk_over_shear_modulus": 2.14, "young_moduli_along_x_y_z_GPa": [217, 208, 237], "linear_compressibilities_along_x_y_z_per_TPa": [1.54, 1.75, 1.6], "longitudinal_sound_speed_km_per_s": 6.24, "transverse_sound_speed_km_per_s": 3.35, "mean_sound_speed_km_per_s": 3.74, "debye_temperature_K": 502, "minimum_lattice_thermal_conductivity_W_per_m_K": 1.5}, "ground_state": {"method": "r²SCAN", "program": "our DFT code", "energy_above_hull_meV_per_atom": 25, "magnetic_order_without_4f_moments": "none"}, "run_times": {"this_property": ["Our DFT code, r²SCAN relaxation in a fixed cell for the elastic constants, 6 runs (20 atoms, 90 k-points, 4 steps): 24 to 57 s each on 4 vCPUs, summing to 3.5 min."]}}